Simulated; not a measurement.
{"formula": "SrHgO2", "space_group": "R-3m", "property": "orbital make-up of the electronic states", "method": {"name": "r²SCAN, with Löwdin's projections of the states", "program": "our DFT code", "known_error": "In our tests on 61 crystals, our DFT code and VASP agreed within 0.05 eV on a centre and 1 point on a share nine times in ten, but another choice of orbitals often changes a share by 10 to 60% of itself, and typically moves a centre by 0.1 eV, or by 0.3 for an early metal's d and 0.7 for a metal's p."}, "notes": ["Our DFT code projects the states on free atoms' orbitals, made orthogonal by Löwdin's method, and our own script averages over energy, so counts and shares are approximate.", "A shell's centre is the mean energy of the middle 80% of its filled states, over all its element's atoms, and its marks are the means around their 10% and 90% points. Its count includes its share of the bonds, so a formally empty shell has one too.", "What a shell has below the lowest energy that is counted, as in the 2s bands of N, O and F, is left out, so its count can be short.", "Energies are from the valence-band top, and states are counted down to −12 eV, or −17 for Hg 5d. A shell may have gaps between its marks, so its centre is a mean and needn't be a level. Weight in a distant band can pull a mark far out, and the centre too.", "The shares of the highest filled and the lowest empty state are means over any states that are degenerate with them. Those within 0.3 eV can differ, since a flatter band nearby can outweigh that state.", "The empty d shell of Sr is projected on for the shares, and not for the counts.", "The d shell of Sr is wide enough to take in part of the neighbours' states, so its weight in the filled states can be too high.", "These states are calculated without spin–orbit coupling, which would split Hg 5d.", "The remaining notes are on the crystal's structure and ground state.", "A measured crystal that otherwise matches it is reported with a distortion to a lower symmetry, which the calculated one lacks.", "The gap in r²SCAN is typically 20 to 30% too narrow, by our tests."], "caution": "Some of these results are doubtful; see the notes after them.", "structure": {"cell": {"a": 3.833, "c": 19.06}, "sites": [["Sr", "3a", 0, 0, 0], ["Hg", "3b", 0, 0, 0.5], ["O", "6c", 0, 0, 0.3969]], "relaxed_in": "r²SCAN", "starting_structure": "a calculated one from the Materials Project"}, "values": {"filled_shells": {"Hg 5d": {"electrons_per_atom": 9.6, "centre_eV": -6.11, "lower_mark_eV": -6.6, "upper_mark_eV": -4.8}, "O 2p": {"electrons_per_atom": 5.2, "centre_eV": -1.43, "lower_mark_eV": -4.2, "upper_mark_eV": -0.3}}, "shares_within_0.3_eV_of_the_valence_band_top_percent": {"O 2p": 87, "Hg 5d": 8, "Sr 4d": 2, "the rest": 3}, "shares_within_0.3_eV_of_the_conduction_band_bottom_percent": {"O 2p": 29, "Hg 5d": 14, "Sr 4d": 1, "the rest": 56}, "shares_of_the_highest_filled_state_percent": {"O 2p": 91, "Hg 5d": 7, "the rest": 2}, "shares_of_the_lowest_empty_state_percent": {"O 2p": 25, "Hg 5d": 15, "Sr 4d": 1, "the rest": 59}}, "ground_state": {"method": "r²SCAN", "program": "our DFT code", "energy_above_hull_meV_per_atom": 0, "magnetic_order": "none"}, "notes_on_the_results": {"notes": ["The rest of the states lies in shells that aren't named, such as most elements' outer s, or in no orbital, as between the atoms. At the conduction-band bottom it is so large that the named shells are a poor description. Most metals' empty p shells aren't projected on, so their neighbours' counts and shares take in part of that weight."]}, "run_times": {"this_property": ["Our DFT code, r²SCAN single point with density of states, 2 runs (4 atoms, 8×8×8 k-mesh, 17×17×17 k-mesh for the density of states): 18 to 19 s each on 4 vCPUs (AMD EPYC).", "Of these, the runs added for the analysis of the shells (methods run: r²SCAN) used 72 vCPU-seconds.", "Of these, the runs added for the analysis of the band edges (methods run: r²SCAN) used 76 vCPU-seconds.", "A calculation may also rest on runs that weren't added for it."]}}